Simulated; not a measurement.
{"film": "amorphous In–Ga–Zn oxide (In:Ga:Zn = 2:1:3)", "defect": "one H in an oxygen vacancy", "method": "Plane-wave PAW DFT in VASP 6.6.1, with the potentials In_d, Ga_d_GW, Zn, O and H, at 450 eV, in a periodic amorphous cell of about 72 metal atoms, made self-consistent at the one k-point (¼, ¼, ¼). Each run begins with a rough one in PBEsol, which in a charged cell gives a BRMIX warning, as it starts from neutral atoms. Every run is a single point at a structure that r²SCAN relaxed in our DFT code, in a cell that a learned potential had quenched. A defect's structure is a minimum from a search about one site. It needn't be the lowest there, nor its charge the stable one. The cell has one defect for about 100 O, and a uniform background cancels any charge. Its O are matched to the perfect film's by the least movement, which also names any vacant site, and a distance from the defect is from the nearest of that site and its H. r²SCAN and LAK are meta-GGAs, and HSE06 is a screened hybrid. A shift is a core electron's binding energy, as XPS sees it, less its element's mean in the perfect cell. An initial-state shift has no hole, and is that of the depth of r²SCAN's 1s level, for the metals too. A shift with the hole comes from the cost in total energy of taking an electron from one atom's O 1s, In 3d, Ga 2p or Zn 2p shell and out of the cell, while the valence electrons relax, without spin, and the atoms and the other core electrons are held. That cost less the 1s level's depth is set against its mean over eight O, or two atoms of that metal, drawn at random from the perfect cell, and the difference is added to the initial-state shift. A defect's cell is aligned with the perfect one on the levels of the half of the atoms that lie furthest from the defect. The atoms described are any hydroxyl's O, the nearest metal to any H on metal and, where electrons are trapped, the nearby metal or pair of metals whose spheres gain most s electrons in r²SCAN. Beside an H, those must also match the metals that hold the electrons in our DFT code. If that leaves no O or no metal, the most changed one is added, which is that within 4 Å whose 1s level the defect moves most, up or down. In, Ga and Zn count as bonded to O within 2.65, 2.35 and 2.5 Å, and to H within 2.45, 2.2 and 2.25, and H to O within 1.3.", "film's_making": "The film is modelled by 7 cubic, periodic and stoichiometric cells of 162 atoms, with no surface and no hydrogen of their own. A learned potential cooled each from a melt, at 10 K/ps from 1,900 to 700 K, at no pressure. 3 more of this film's cells were dropped for beginning to crystallise. r²SCAN relaxed the cells to zero pressure, though a cube keeps a shear stress of about 1 GPa, and aged them: it put a vacancy (neutral, and +2) or a proton at each O, or a hydride beside each metal atom, relaxed, undid that and relaxed again, and kept any form that was over 0.04 eV lower with no O–O or metal–metal bond. A wider search can still find lower ones. A sputtered or ALD film isn't made so, and its structure may differ.", "known_errors": "An initial-state shift can have the wrong sign beside a defect: in our first 450 or so defects, r²SCAN's hole added 0.4 to 1.0 eV at a hydroxyl, and took 0.3 to 1.0 eV from a metal with trapped electrons, 0.2 ± 0.1 from a hydride's metal and 0.1 ± 0.2 from an O beside a vacancy. Beside a charged defect that was alone, with no free carriers, the shifts would be roughly 0.2 eV higher for each positive charge and lower for each negative one, which can be 100% of them, and that isn't added. The few drawn atoms leave the zero of the shifts with a hole unsure by about 0.04 eV, or 8% of a shift of 0.5 eV. In five defects' cells, a cutoff of 600 eV or four k-points moved r²SCAN's shifts by at most 0.01 eV, or 2% of their mean size. Between gases, such shifts were within about 5% of those of PySCF with all electrons, though each metal had only two or three gases. No larger cell was tried, and no second code has repeated a film.", "lab_check": "Against hydroxyls' measured O 1s shifts in eight crystalline hydroxides and oxyhydroxides, r²SCAN's were 14% (0.16 eV) off on average, mostly too small, which passes our bar of 25%. LAK's and HSE06's were 12% off. In amorphous InGaZnO₄, ZnGa₂O₄ and ZnAl₂O₄, seven separations of O 1s from a metal's line, less the same in that metal's own oxide, were 92% (0.23 eV) off in r²SCAN, which misses that bar, though the sources themselves scatter by 0.1 to 0.3 eV. The shifts of metal–metal bonds in GaSe and InSe had the right sign and were 33% too small, but are too few for a test. No shift at a vacancy or a hydride was checked.", "series": "XPS shifts: single H atoms in oxygen vacancies in amorphous In–Ga–Zn oxide (In:Ga:Zn = 2:1:3)", "cell": {"name": "cell 4, site 109", "atoms_with_no_defect": "In24 Ga12 Zn36 O90", "side_Å": 12.63, "film's_density_g/cm³": 6.06}, "charge": "−1", "hydrogen_is": "H on metal", "metals_about_the_vacant_site_in_the_perfect_film": "GaZn3", "atoms_within_4_Å_of_the_defect_or_described_below,_by_their_numbers_in_this_cell,_xyz_in_Å": "the vacant site: -0.23 -0.22 0.05; H 161: 0.00 0.00 0.00; Ga 30: -0.59 1.47 -0.54; Zn 55: 1.69 -0.34 -0.16; Zn 47: -2.33 -0.98 -1.06; O 150: -2.36 1.01 -0.81; O 89: -1.95 -0.73 2.24; O 135: 2.41 1.44 -0.43; O 113: -0.02 2.82 0.53; Zn 36: -0.09 -0.86 2.86; O 151: 2.02 -0.94 -1.99; O 82: -0.08 1.99 -2.25; O 102: -1.89 -2.85 -0.61; O 91: 2.67 -1.43 1.03; O 121: 0.34 1.09 3.00; O 126: -1.42 -0.91 -2.86; O 76: 0.25 -2.72 2.17; Zn 50: -0.47 -3.48 0.58; Ga 29: -0.45 2.60 2.30; In 7: 2.11 1.61 -2.59; O 130: 0.96 -3.62 -0.87; In 5: -1.92 1.02 -3.23; O 156: -2.27 2.27 2.32; In 22: 2.10 3.31 0.38; In 16: 1.16 -1.59 5.08", "about_this_form": ["In r²SCAN this form's highest filled level lies over the conduction edge or within 0.3 eV of it, so in a larger cell the band may take its electrons.", "Its H is bonded as at charge +1, and metals nearby trap the two further electrons. Except in Ga-rich films with no In, such forms nearly always lie over their site's form at +1 in HSE06, even with the Fermi level at the conduction edge."], "atoms": [{"line": "O 1s of atom 150", "is": "the most changed O within 4 Å", "neighbours_(and_how_many_O_each_metal_has)": "Ga at 1.85 Å (3 O), Zn at 2.01 Å (4 O), In at 2.33 Å (5 O), In at 2.46 Å (6 O)", "from_the_defect_Å": 2.61, "in_the_perfect_film": "Ga at 1.85 Å (4 O), Zn at 2.16 Å (5 O), In at 2.22 Å (5 O), In at 2.35 Å (6 O)", "moved_from_there_Å": 0.18, "initial-state_shift_in_r²SCAN_eV": 0.28, "of_which_the_change_from_the_perfect_film_eV": 0.32, "shift_with_the_hole_eV": {"r²SCAN": 0.24, "LAK": 0.26, "HSE06": 0.27}}, {"line": "Ga 2p of atom 30", "is": "the nearest metal to an H on metal", "neighbours": "O at 1.82, 1.85 and 1.86 Å; H at 1.67 Å; nearest metal Zn at 2.94 Å", "from_the_defect_Å": 1.67, "in_the_perfect_film": "O at 1.81, 1.85, 1.87 and 1.88 Å; nearest metal Zn at 2.88 Å", "moved_from_there_Å": 0.1, "initial-state_shift_in_r²SCAN_eV": 0.32, "of_which_the_change_from_the_perfect_film_eV": 0.52, "shift_with_the_hole_eV": {"r²SCAN": 0.12, "LAK": 0.11, "HSE06": 0.14}}, {"line": "In 3d of atom 16", "is": "a metal with a share of the trapped electrons", "neighbours": "O at 2.09, 2.22, 2.26, 2.45 and 2.47 Å; nearest metal Zn at 2.65 Å", "from_the_defect_Å": 5.4, "in_the_perfect_film": "O at 2.06, 2.07, 2.10, 2.23 and 2.24 Å; nearest metal Ga at 3.01 Å", "moved_from_there_Å": 0.21, "s_electrons_gained_in_r²SCAN": 0.14, "initial-state_shift_in_r²SCAN_eV": -0.23, "of_which_the_change_from_the_perfect_film_eV": -0.34, "shift_with_the_hole_eV": {"r²SCAN": -1.12, "LAK": -1.15, "HSE06": -1.33}}, {"line": "Zn 2p of atom 36", "is": "a metal with a share of the trapped electrons", "neighbours": "O at 1.97, 2.00 and 2.01 Å; nearest metal In at 2.65 Å", "from_the_defect_Å": 2.88, "in_the_perfect_film": "O at 1.94, 1.98, 1.99 and 2.02 Å; nearest metal Zn at 2.96 Å", "moved_from_there_Å": 0.88, "s_electrons_gained_in_r²SCAN": 0.07, "initial-state_shift_in_r²SCAN_eV": 0.53, "of_which_the_change_from_the_perfect_film_eV": 0.61, "shift_with_the_hole_eV": {"r²SCAN": -0.4, "LAK": -0.52, "HSE06": -0.53}}], "other_atoms_within_4_Å": {"columns": "the atom (and its neighbours), its distance from the defect in Å, its initial-state shift in r²SCAN, and the change in that from the perfect film, in eV", "rows": ["Zn 55 (3 O and 1 H, was 4 O) 1.73 0.30 0.65", "Zn 47 (4 O, was 5 O) 2.50 0.15 0.39", "O 89 (GaZn2) 2.83 0.11 0.27", "O 135 (In2Zn2) 2.84 -0.25 0.00", "O 113 (InGa2) 2.87 0.19 0.09", "O 151 (InZn3, was Zn4) 2.99 -0.50 -0.29", "O 82 (In3Ga) 3.00 0.17 0.03", "O 102 (In2Zn2) 3.18 0.22 0.13", "O 91 (InZn2) 3.20 -0.24 -0.05", "O 121 (InGaZn) 3.21 -0.07 -0.16", "O 126 (In2Zn2) 3.22 -0.34 0.00", "O 76 (Zn4) 3.30 -0.13 -0.23", "Zn 50 (4 O) 3.31 -0.24 -0.01", "Ga 29 (4 O) 3.50 -0.26 -0.06", "In 7 (7 O, was 6 O) 3.71 0.09 -0.10", "O 130 (In2Zn3, was InZn3) 3.71 -0.30 0.10", "In 5 (6 O) 3.90 -0.17 0.07", "O 156 (Ga2Zn) 3.94 0.33 0.00", "In 22 (6 O) 3.94 -0.30 -0.08"]}, "initial-state_shifts_in_r²SCAN_of_the_cell's_89_O": {"mean_change_from_the_perfect_film_of_the_13_within_4_Å_eV": 0.02, "greatest_eV": {"here": 0.92, "at_the_same_sites_in_the_perfect_film": 0.77}, "number_over_+0.8_eV": {"here": 1, "at_the_same_sites_in_the_perfect_film": 0}}, "rough_addition_to_the_shifts_beside_the_defect_if_it_were_alone,_with_no_background_or_free_carriers,_as_a_point_charge_in_the_film's_calculated_static_permittivity_eV": -0.19, "mean_seconds_for_one_hole_on_16_vCPUs,_with_the_last_two_starting_from_r²SCAN's_orbitals": {"the start in PBEsol": 232, "r²SCAN": 394, "LAK": 514, "HSE06": 2510}, "run_times": ["r²SCAN ground state, with core levels and field gradients, in VASP, 2 runs (162 atoms): 594 to 672 s each on 16 vCPUs (Intel Xeon).", "single points with a core hole in r²SCAN, then LAK, then HSE06, in VASP, 4 runs (162 atoms): 3,156 to 4,528 s each on 16 vCPUs (AMD EPYC, Intel Xeon).", "LAK ground state, with core levels and field gradients, in VASP (162 atoms): 759 s on 16 vCPUs (AMD EPYC).", "HSE06 ground state, with core levels and field gradients, in VASP (162 atoms): 3,134 s on 16 vCPUs (AMD EPYC)."]}